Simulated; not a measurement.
{"formula": "Rb2SnBr2F4", "space_group": "I4/mmm", "property": "band gap", "method": {"name": "HSE06, without phonons or spin–orbit coupling, but for the values that name the coupling", "program": "dft"}, "notes": ["The change that spin–orbit coupling makes to the gap is from HSE06 made self-consistent with it."], "structure": {"cell": {"a": 6.877, "c": 8.61}, "sites": [["Rb", "4d", 0, 0.5, 0.25], ["Sn", "2a", 0, 0, 0], ["Br", "4e", 0, 0, 0.2969], ["F", "8h", 0.2043, 0.2043, 0]], "relaxed_in": "r²SCAN+rVV10", "starting_structure": "a calculated one from the Alexandria database"}, "values": {"band_gap_eV": 4.93, "gap_type": "direct", "valence_top_at": "Γ", "conduction_bottom_at": "Γ", "least_direct_gap_eV": 4.93, "band_gap_with_spin_orbit_eV": 4.79, "least_direct_gap_with_spin_orbit_eV": 4.79}, "ground_state": {"method": "r²SCAN+rVV10", "program": "dft", "energy_above_hull_meV_per_atom": 59, "band_gap_eV": 4.09, "band_gap_with_spin_orbit_eV": 3.97, "magnetic_order": "none"}, "notes_on_the_results": {"on_the_method": {"known_error": "In our tests on ten ionic halides to which it gave 4 to 6 eV, HSE06 was 1.1 to 2.6 eV narrower than the measured band gap."}}, "run_times": {"this_property": ["HSE06 single point with band energies (9 atoms, 3×3×3 k-mesh, bands at 5 k-points): 9 s on 16 vCPUs (Intel Xeon).", "HSE06 single point (9 atoms, 16 k-points): 8 s on 16 vCPUs (Intel Xeon).", "HSE06+SOC single point (9 atoms, 16 k-points): 27 s on 16 vCPUs (Intel Xeon).", "Together these used 12 vCPU-minutes."]}}